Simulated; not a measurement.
{"formula": "BaPtIn3", "space_group": "I4mm", "property": "optical response and colour of a metal", "method": {"name": "r²SCAN", "program": "dft", "known_error": "In our tests on 21 metals, its reflectance near 633 nm missed the measured one by 4 percentage points in the median, but by 19 to 28 in copper, TiN and AuAl₂, and in an earlier test by 38 in VN."}, "notes": ["The spectrum is that of independent particles, without local fields or spin–orbit coupling. The free electrons' damping isn't calculated, but taken as 0.1 eV. The transitions between bands are smeared by 0.1 eV, and their lifetimes, which would smooth peaks and dips, are left out.", "A reflectance is a flat surface's at normal incidence, and the colour is that of its mirror reflection in daylight. They and ε are means over polarisations. The film is free-standing and has that mean ε, and the sunlight is AM1.5G. The sphere is far smaller than the wavelength, and a value for a range is a mean over photon energy. The dip is the lowest clear local minimum from 390 to 750 nm, and its place is only rough.", "The lowest plasmon is taken as the first energy at which ε₁ rises through zero with an ε₂ under 2, or under 5 if that zero is sharp. The strongest peak of energy loss can lie far higher. Over 8 eV ε₁ often grazes zero, so the plasmon can be many eV wide, and another zero could have counted. Its energy hasn't been tested against measurement."], "caution": "The crystal's structure or ground state is in some doubt; see the notes after the results.", "structure": {"cell": {"a": 4.807, "c": 11.688}, "sites": [["Ba", "2a", 0, 0, 0], ["Pt", "2a", 0, 0, 0.3714], ["In", "2a", 0, 0, 0.6004], ["In", "4b", 0, 0.5, 0.26]], "relaxed_in": "r²SCAN", "starting_structure": "a calculated one from the Materials Project"}, "values": {"unscreened_plasma_energy_of_free_electrons_eV": 4.88, "least_unscreened_plasma_energy_over_polarisations_eV": 4.31, "polarisation_of_plasmon_and_onset": "across c", "lowest_plasmon_eV": 10.57, "interband_onset_eV": null, "reflectance_percent": {"450 nm": 43, "550 nm": 58, "633 nm": 67, "650 nm": 68}, "permittivity_at_633_nm": {"ε1": -11, "ε2": 13}, "dip_in_reflectance": {"wavelength_nm": 440, "reflectance_percent": 43}, "interband_ε2": {"0.5 eV": 45, "0.75 eV": 25, "1 eV": 31, "1.25 eV": 34, "1.5 eV": 27, "2 eV": 12, "3 eV": 9.7, "5 eV": 6.2}, "plasmonic_quality_−ε1/ε2_at_633_nm": 0.82, "colour_CIELAB": {"L*": 81, "a*": 2, "b*": 14, "C*": 14}, "sunlight_absorbed_by_an_opaque_piece_percent": 37, "daylight_through_a_10_nm_film_percent": 37, "width_of_hyperbolic_range_eV": 0.0, "absorption_of_a_small_sphere_in_water_um2_per_um3": {"400 to 700 nm": 24, "700 to 1350 nm": 4.7}, "mean_interband_ε2_from_800_to_2500_nm": 31}, "ground_state": {"method": "r²SCAN", "program": "dft", "energy_above_hull_meV_per_atom": 11, "magnetic_order": "none"}, "notes_on_the_results": {"notes": ["The free electrons' plasma energy is 4.88 eV (5.1 across c and 4.3 along c). The plasmon is given for light polarised across c, where the crystal conducts best. With the transitions between bands, the lowest plasmon lies at 10.57 eV, where that polarisation's ε₁ rises through zero and ε₂, with the free electrons' part, is 0.85.", "Up to 8 eV, the mean ε₂ of the transitions between bands has local peaks of 35 at 1.2 eV and 11 at 3.5 eV. For light polarised across c, the ε₂ of the transitions between bands is already over 1 at 0.3 eV, the lowest energy that is looked at, so no onset is given. A clear window, in which it stays under 1 just above the plasmon, is looked for only where the plasmon lies under 5 eV.", "At 633 nm, depending on the polarisation, it reflects 68% across c and 64% along c, a contrast of 5 points by the unrounded values.", "The absorption of a small sphere of it in water has no strong, clear peak between 0.5 and 5 eV, but rises to 80 μm² per μm³ by 5 eV. The sphere's plasmon needs ε₁ near −3.5 and a small ε₂.", "From 0.90 eV to 1.12 eV, ε₁ is negative for one polarisation and positive for another, and that is the widest of several such stretches. But to count as hyperbolic it has to be larger in size than ε₂ in both, and no such range is 0.05 eV wide. Within that stretch it comes nearest at 1.00 eV, where ε is −9.1 + 32i across c and 4.7 + 36i along c.", "The remaining notes are on the crystal's structure and ground state.", "The crystal lies 11 meV per atom above another structure of this formula, one built by analogy with a form of BaPdPtIn₂, in space group P4/nmm."]}, "run_times": {"this_property": ["r²SCAN single point with independent-particle optics (5 atoms, 512 k-points, 48 empty bands, k·p interpolation between the k-points): 5.6 min on 4 vCPUs (AMD EPYC)."]}}